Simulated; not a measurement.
{"formula": "BiSbTeSe2", "space_group": "R3m", "property": "relaxed structure and ground state", "method": {"name": "BLYP", "program": "dft", "in_general": "The crystal is relaxed with density functional theory in a plane-wave PAW code, using BLYP, a GGA functional, with spin. DFT starts from a learned potential's guess (PET-MAD or PET-OMat) where that lies near the starting structure, and from the starting structure too where the guess goes far. A few collinear magnetic orders are tried wherever a moment survives, and the relaxation keeps the starting symmetry unless such an order lowers it. All this is at 0 K, for perfectly ordered crystals, without zero-point energy, spin–orbit coupling, a Hubbard U or long-range dispersion forces.", "caveats": ["Spin–orbit coupling, which is left out, may narrow or close this gap. In our tests on 266 insulators with bismuth, pooled over methods from PBE and r²SCAN to hybrids and G₀W₀, it took 0.45 eV off the gap in the median, and up to 1.7.", "The real crystal has Bi and Sb mixed on one site, and Te and Se on another. This is an ordered model of it, with one element in each plane."]}, "caution": "Some of these results are doubtful; see the notes after them.", "values": {"volume_Å3_per_atom": 49.23, "density_g_per_cm3": 4.16, "formation_energy_eV_per_atom": -0.256, "band_gap_eV": 0.71, "least_direct_gap_eV": 1.15, "magnetic_order": "none"}, "structure": {"cell": {"a": 4.326, "c": 45.564}, "sites": [["Bi", "3a", 0, 0, 0], ["Sb", "3a", 0, 0, 0.2485], ["Te", "3a", 0, 0, 0.8768], ["Se", "3a", 0, 0, 0.367], ["Se", "3a", 0, 0, 0.6231]], "relaxed_in": "BLYP", "starting_structure": "a calculated one, made by putting other elements into a structure from the Materials Project or the Crystallography Open Database and relaxing it with the learned potential PET-OMat", "before_relaxation": {"space_group": "R3m", "cell": {"a": 4.245, "c": 30.611}, "sites": [["Bi", "3a", 0, 0, 0], ["Sb", "3a", 0, 0, 0.2125], ["Te", "3a", 0, 0, 0.8232], ["Se", "3a", 0, 0, 0.3838], ["Se", "3a", 0, 0, 0.6046]]}}, "notes_on_the_results": {"notes": ["Relaxed BiSbTeSe₂: space group R3m, 5 atoms in the primitive cell, 49.23 Å³ per atom, 4.16 g/cm³", "Neighbours: Bi has 6 Se (3 at 2.93 and 3 at 3.19 Å) [BiSe₆ octahedron, angles 85 to 95°]. Sb has 3 Te at 3.05 Å and 3 Se at 3.13 Å [SbTe₃Se₃ octahedron]. Te has 3 Sb at 3.05 Å. Se1 has 3 Bi at 2.93 Å. Se2 has 3 Sb at 3.13 Å and 3 Bi at 3.19 Å.", "The strongest bonds, judged by their lengths, form layers.", "DFT ends in this structure from a learned potential's guess, which lay near the starting structure.", "Formation energy: −0.256 eV per atom, from rhombohedral Bi (space group R-3m), rhombohedral Sb (space group R-3m), trigonal Te (space group P3_121) and trigonal Se (space group P3_121).", "Magnetism: no moments survive from a start with parallel spins.", "Band gap (BLYP): 0.71 eV, indirect, from a point near k = (0.12, 0.12, 1.5) to Γ. The least direct gap is 1.15 eV, at a point near k = (0, 0.09, 0.35). Spin–orbit coupling, which is left out, may narrow or close this gap. In our tests on 266 insulators with bismuth, pooled over methods from PBE and r²SCAN to hybrids and G₀W₀, it took 0.45 eV off the gap in the median, and up to 1.7. Here k is in the reciprocal axes of the conventional cell."], "on_the_method": {"caveats": ["Its layers, chains or molecules are all but unbound in this functional, so its volume probably depends on where the relaxation stopped."]}}, "run_times": {"this_calculation": ["BLYP single point (5 atoms, 100 k-points, spin-polarised): 10 s on 4 vCPUs (AMD EPYC).", "BLYP relaxation, 3 runs (5 atoms): from 9 s (100 k-points, 2 steps) to 61 s (121 k-points, 24 steps) on 4 vCPUs (AMD EPYC), summing to 79 s.", "BLYP single point with band energies, 3 runs (5 atoms, 98 k-points, cell with vacuum): from 9 s (bands at 11 k-points) to 14 s (bands at 73 k-points) on 4 vCPUs (AMD EPYC), summing to 34 s.", "Together these used 8.2 vCPU-minutes."]}}